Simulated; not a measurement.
{"formula": "HfAs2O7", "space_group": "P2_1/c", "property": "point defect", "of": {"defect": "Co on Hf's site"}, "method": {"name": "HSE06 supercell at one k-point, with the atoms held where r²SCAN left them after a search in PBEsol, and corrected for its size", "program": "VASP 6.6.1, with our DFT code for the band gap and the permittivities, and pydefect 0.10.1 for the correction", "known_error": "Twelve levels of V to Ni in five semiconductors, none an oxide or halide, lay 0.2 eV too near the valence band on average and up to 0.75."}, "notes": ["Charges from +3 to −3 were calculated, in a supercell of 80 atoms whose images lie 10.2 Å apart. There, at one mean-value k-point, away from Γ, VASP relaxed 36 defect structures with PBEsol, and then, with r²SCAN, the best at each charge that the defect held. A relaxation stops, often at its first step in the second functional, once it is predicted to gain under 4 meV more in the first or 8 meV in the second, and that gain is counted. One that runs out of steps may have up to 50 meV left. The size correction (after Kumagai and Oba) uses a static permittivity of 8.0 to 8.5 by axis.", "VASP then ran HSE06 on six of the defect's structures and on the perfect cell, with the atoms held. Those are the states that were stable in r²SCAN or might become so, with any other spin that lay lowest in PBEsol but that neither of the two could hold, and the hybrid hasn't tested any other charge. The valence-band top is the perfect cell's highest level, moved by r²SCAN's step from its k-point to the true top, and the gap of 6.2 eV is HSE06's by our DFT code. These values leave out spin–orbit coupling, which hardly changes the ground state's gap.", "Only the nearest neighbours are listed, so longer bonds may be left out.", "The remaining notes are on the crystal's structure and ground state.", "The gap in r²SCAN is typically 20 to 30% too narrow, by our tests."], "caution": "Some of these results are doubtful; see the notes after them.", "structure": {"cell": {"a": 5.423, "b": 13.27, "c": 10.186, "beta": 121.48}, "sites": [["Hf", "4e", 0.1314, 0.1531, 0.345], ["As", "4e", 0.2828, 0.6865, 0.5653], ["As", "4e", 0.3901, 0.0204, 0.69], ["O", "4e", 0.0191, 0.6768, 0.3828], ["O", "4e", 0.1395, 0.5282, 0.2186], ["O", "4e", 0.1822, 0.7457, 0.1666], ["O", "4e", 0.2676, 0.1197, 0.5729], ["O", "4e", 0.3294, 0.5623, 0.6314], ["O", "4e", 0.4036, 0.2233, 0.9112], ["O", "4e", 0.4621, 0.0665, 0.3649]], "relaxed_in": "r²SCAN", "starting_structure": "a guess, made by putting other elements into another crystal's structure, and relaxing or resizing it with learned potentials"}, "values": {"host_band_gap_eV": 6.24, "stable_charges": [1, 0, -1, -2], "further_charges_may_be_stable": true, "transition_levels": [{"charges": "+1/0", "above_valence_band_eV": 0.22, "below_conduction_band_eV": 6.02}, {"charges": "0/-1", "above_valence_band_eV": 1.62, "below_conduction_band_eV": 4.63}, {"charges": "-1/-2", "above_valence_band_eV": 3.09, "below_conduction_band_eV": 3.15}]}, "ground_state": {"method": "r²SCAN", "program": "our DFT code", "energy_above_hull_meV_per_atom": 0, "magnetic_order": "none"}, "notes_on_the_results": {"notes": ["The study in r²SCAN has these doubts. At a charge of −3, but for the move of the conduction-band bottom to HSE06's, electrons are bound hardly more deeply than in the perfect crystal, if at all, and may lie on the host. So that charge isn't counted. Whether a charge more negative than −2 is stable isn't known, since that turns on an energy that this method can't give. The hybrid ran only on its structures, so a level beside a charge of −3 isn't settled here either.", "As the Fermi level rises through the gap, the defect's charge goes from +1 to 0, then −1, then −2. (+1/0) lies 0.22 eV above the valence-band top and 6.02 eV below the conduction-band bottom. (0/−1) lies 1.62 eV above the valence-band top and 4.63 eV below the conduction-band bottom. (−1/−2) lies 3.09 eV above the valence-band top and 3.15 eV below the conduction-band bottom.", "Counting from the valence-band top, the study from r²SCAN's energies, in the same gap, has (+1/0) at 1.01 eV; (0/−1) at 2.20 eV; (−1/−2) at 3.72 eV; (−2/−3) at 6.12 eV. Not all of that study's levels are settled.", "At a charge of −1, it has 6 O at 1.89 to 1.92 Å, where Hf had 6 O at 2.04 to 2.08 Å. At a charge of −2, with three unpaired electrons and 93% of the atoms' spin on one Co, it has 6 O at 2.03 to 2.11 Å, where Hf had 6 O at 2.04 to 2.08 Å. At a charge of 0, with one unpaired electron and 85% of the atoms' spin on one Co, it has 6 O at 1.86 to 1.91 Å, where Hf had 6 O at 2.04 to 2.08 Å. At a charge of +1, with two unpaired electrons and 83% of the atoms' spin on one Co, it has 6 O at 1.86 to 1.88 Å, where Hf had 6 O at 2.04 to 2.08 Å.", "At a charge of +3 the run of a structure that isn't among the stable ones in r²SCAN didn't finish soundly, and is left out.", "Where Co has a partly filled d or f shell, its levels are less sure, since its structures and spins come from semilocal functionals, and a hybrid too can misplace such a shell. At a charge of +3 a state with four unpaired electrons lay lowest in PBEsol, but had some of its charge in a band. So the one that was kept, with no unpaired electrons, may be an excited state, and that charge more stable than it seems.", "In r²SCAN another spin lay about as low at a charge of 0. The hybrid may not have been run with that spin, so such a charge may be more stable than it seems here.", "In the study in r²SCAN, the last hole at a charge of +1 is bound hardly more deeply, if at all, than one that traps itself in the perfect crystal, which gains 0.97 eV with its self-interaction avoided. So it may belong or pass to the host, and that charge may not be stable. HSE06 often makes so wide a gap too narrow, by a few tenths of an eV or, in the widest, by over 2 eV, so levels may lie further from one edge or both than is given, and one just inside the true gap may be missed."]}, "run_times": {"this_property": ["Our DFT code, r²SCAN single point (40 atoms, 24 k-points): 13 s on 16 vCPUs (AMD EPYC).", "Our DFT code, HSE06 single point (40 atoms, 12 k-points): 2.5 min on 32 vCPUs (AMD EPYC).", "Our DFT code, r²SCAN single point with band energies (40 atoms, 40 k-points, bands at 4 k-points): 18 s on 16 vCPUs (AMD EPYC).", "Our DFT code, r²SCAN DFPT Γ-point phonons, permittivity and Born charges with their ground state (40 atoms, 24 k-points, further k-points of its own for the field's response): 3.9 min on 16 vCPUs (AMD EPYC).", "pydefect, finite-size charge corrections, 45 runs: 1 to 4 s each on 4 vCPUs, summing to 98 s.", "Its runs, timed or not, include those on the perfect crystal, and the semilocal search for the defect's structures."]}}